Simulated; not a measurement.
{"formula": "CdNpF6", "space_group": "R-3", "property": "relaxed structure and formation energy", "method": {"name": "r²SCAN", "program": "dft", "known_error": "On compounds of Pa to Cm in our tests, with or without rVV10, it missed over 50 measured formation enthalpies by 0.07 to 0.08 eV per atom and 147 volumes by 2.2% on average."}, "notes": ["The values with spin–orbit coupling rest on a further run, with no atom moved and the spins started along c. All the others leave it out. With Pa to Cm we haven't tested the coupling's effect on the formation energy against measurement, and it can differ much between functionals and between programs.", "The hull is built from a list of measured and predicted phases of these elements, in the same method. Most of those were relaxed by a learned potential and then loosely by DFT, which in a few left the potential's cell as it was.", "In our tests the cohesive energies of Th to Cm missed by up to 1 eV per atom.", "The formation energy is relative to hcp Cd, α-Np and F₂ molecules.", "A partly filled 5f shell has several states in r²SCAN, and a calculation can end in one that is up to 0.1 eV per atom above the lowest, with another gap and another ranking of the magnetic orders.", "The moments on neptunium are the spins alone, without the orbital moment, which opposes the spin and is usually as large or larger. The real moments on neptunium, and their order, may be quite different, or they may vanish.", "Neptunium has no stable isotope, so this crystal is radioactive.", "With spin–orbit coupling a gap in r²SCAN is usually too narrow, so it needn't be nearer the real one than the gap without.", "r²SCAN can choose the wrong magnetic order, or give one to a crystal that really has none."], "caution": "Some of these results are doubtful; see the notes after them.", "values": {"formation_energy_eV_per_atom": -3.382, "energy_above_hull_meV_per_atom": 54, "cohesive_energy_eV_per_atom": 4.72, "band_gap_eV": 2.06, "gap_is_direct": true, "least_direct_gap_eV": 2.06, "density_g_per_cm3": 5.43, "volume_Å3_per_atom": 17.72, "magnetic_order": "ferromagnetic", "kind_of_order_is_decided_in_this_method": false, "net_moment_μB_per_formula_unit": 3.0, "formation_energy_with_spin_orbit_eV_per_atom": -3.38, "band_gap_with_spin_orbit_eV": 1.9, "dimensions_of_bonding": 3, "is_polar": false, "nearest_neighbours_Å": {"Np–F": 2.17, "Cd–F": 2.22}, "neighbours": {"Cd": "6 F at 2.22 Å [CdF₆ octahedron]", "Np": "6 F at 2.17 Å [NpF₆ octahedron]", "F": "1 Np at 2.17 Å and 1 Cd at 2.22 Å"}, "lowest_mixture_of_other_formulas": [{"formula": "NpF4", "space_group": "C2/c", "share_of_atoms": 0.625, "formation_energy_eV_per_atom": -4.0, "structure_is_from": "OQMD"}, {"formula": "CdF2", "space_group": "Fm-3m", "share_of_atoms": 0.375, "formation_energy_eV_per_atom": -2.495, "structure_is_from": "the Materials Project"}], "energy_above_that_mixture_meV_per_atom": 54}, "structure": {"cell": {"a": 5.588, "c": 15.727}, "sites": [["Cd", "3a", 0, 0, 0], ["Np", "3b", 0, 0, 0.5], ["F", "18f", 0.0013, 0.3731, 0.2479]], "relaxed_in": "r²SCAN", "before_relaxation": {"source": "a calculated one from the Alexandria database", "space_group": "R-3", "cell": {"a": 5.947, "c": 15.558}, "sites": [["Cd", "3a", 0, 0, 0], ["Np", "3b", 0, 0, 0.5], ["F", "18f", 0.0062, 0.4149, 0.2481]]}}, "notes_on_the_results": {"notes": ["DFT reaches this structure both by itself and after a learned potential has taken the relaxation's first steps. No distortion of lower symmetry was looked for, except any that an order of spins or orbitals brings, so the crystal may be unstable against one.", "The lowest orders that were compared lie within 1 meV per magnetic atom of each other, so in this method the crystal would order only below about 10 K, if at all, unless other pairs of spins couple more strongly.", "Through its 6 F, Cd shares corners with 6 Np. Through its 6 F, Np shares corners with 6 Cd.", "Another structure of this formula, one from OQMD in space group Fm-3m, lies 3 meV per atom above the crystal, which counts as a tie, and its volume is about 19% larger.", "The magnetic order is undecided, since the lowest states are too close to rank with confidence.", "The band gap is direct, at the zone-boundary point k = (0, 0, 1.5). Both edges of the gap belong to the majority spin. The valence bands are as high at the zone-boundary point k = (0.5, 0, 0.5), to within 0.01 eV. r²SCAN puts the filled 5f levels of neptunium too high and the empty ones too low, so the real gap may be much wider than r²SCAN's, as it was by 1.5 to 2 eV in our tests of three dioxides. Here k is in the reciprocal axes of the conventional cell."]}, "run_times": {"relaxation_and_ground_state": ["The learned potential PET-OMat, first guess at the structure, which DFT may not use (8 atoms): 6 s on 4 vCPUs (AMD EPYC).", "r²SCAN single point, 13 runs: from 22 s (8 atoms, 162 k-points, light settings) to 83 s (8 atoms, 80 k-points, spin-polarised, light settings) on 4 vCPUs (Intel Xeon), summing to 11 min.", "r²SCAN single point, 10 runs: from 21 s (8 atoms, 675 k-points, spin-polarised) to 5.0 min (16 atoms, 144 k-points, spin-polarised) on 16 vCPUs (Intel Xeon), summing to 17 min.", "r²SCAN relaxation, 7 runs (spin-polarised): from 7 s (8 atoms, 98 k-points, 3 steps) to 4.0 min (16 atoms, 36 k-points, 18 steps) on 16 vCPUs, summing to 11 min.", "r²SCAN relaxation, unconverged (8 atoms, 80 k-points, spin-polarised, 30 steps): 4.4 min on 16 vCPUs (Intel Xeon).", "r²SCAN single point with band energies, 2 runs (8 atoms, 294 k-points, spin-polarised): 2.2 min (bands at 261 k-points) and 3.0 min (bands at 59 k-points) on 16 vCPUs (Intel Xeon).", "r²SCAN single point with band energies (8 atoms, 48 k-points, bands at 17 k-points, spin-polarised): 56 s on 4 vCPUs (Intel Xeon).", "r²SCAN+SOC single point with band energies, 2 runs (8 atoms, 48 k-points): 44 s (bands at 17 k-points) and 53 s (with a search for the band edges over many further k-points) on 16 vCPUs (Intel Xeon).", "Together these used 11 vCPU-hours."]}}